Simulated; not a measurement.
{"formula": "Cs3Pu4Br12", "space_group": "Im-3", "property": "relaxed structure and formation energy", "method": {"name": "r²SCAN+U (U = 1 eV on Pu)", "program": "dft", "known_error": "On 18 oxides and halides of Np and Pu in our tests, each left out of the fit of its elements' energies, it missed measured formation enthalpies by 0.04 eV per atom on average, but, partly against estimated enthalpies, it put some halides 0.05 to 0.27 too low."}, "notes": ["A learned potential took the relaxation's first steps, and DFT finished it. No distortion of lower symmetry was looked for, except any that an order of spins or orbitals brings, so the crystal may be unstable against one.", "The values with spin–orbit coupling rest on a further run, with no atom moved and the spins started along c. All the others leave it out.", "The hull is built from a list of measured and predicted phases of these elements, in the same method. Most of those were relaxed by a learned potential and then loosely by DFT, which in a few left the potential's cell as it was.", "The energies of the metals with a U, and of O₂, F₂ and Cl₂, each have a shift that is fitted to measured formation enthalpies.", "The density takes Pu's mass number as 244.", "The states at the Fermi level are averaged over about 0.1 eV.", "The formation energy is relative to bcc Cs, Pu's fitted energy and solid Br₂.", "Our list of phases has no other structure of this formula, so none was compared.", "In our tests, r²SCAN+U put plutonium's dihalides, Pu₂Cl₅ and Pu₂Br₅ 40 to 110 meV per atom below mixtures of the metal and the trihalide. That is doubtful, since a study of the phase diagram of Pu and PuCl₃ found no lower chloride (Los Alamos report LADC-5728).", "The moments on plutonium are the spins alone, without the orbital moment, which opposes the spin and is usually as large or larger. The real moments on plutonium, and their order, may be quite different, and in many such metals they vanish. With five 5f electrons plutonium's real moment is about 1 μB at most, and with six it is zero, so a larger spin here doesn't mean a larger real moment.", "Plutonium has no stable isotope, so this crystal is radioactive.", "The formation energy isn't corrected for spin–orbit coupling.", "r²SCAN+U can choose the wrong magnetic order, or give one to a crystal that really has none."], "caution": "Some of these results are doubtful; see the notes after them.", "values": {"formation_energy_eV_per_atom": -1.992, "energy_above_hull_meV_per_atom": 2, "band_gap_eV": 0.0, "states_at_fermi_level_per_eV_per_atom": 0.67, "unenhanced_sommerfeld_coefficient_mJ_per_K2_per_mol_of_atoms": 1.57, "density_g_per_cm3": 4.75, "volume_Å3_per_atom": 42.95, "magnetic_order": "ferromagnetic", "kind_of_order_is_decided_in_this_method": true, "net_moment_μB_per_formula_unit": 23.0, "band_gap_with_spin_orbit_eV": 0.0, "states_at_fermi_level_with_spin_orbit_per_eV_per_atom": 0.85, "dimensions_of_bonding": 3, "is_polar": false, "nearest_neighbours_Å": {"Pu–Br": 2.98, "Cs–Br": 3.73}, "neighbours": {"Cs": "8 Br (4 at 3.73 and 4 at 4.04 Å) [distorted CsBr₈ cube; 4 more Br at 4.60 Å]", "Pu": "6 Br at 2.98 Å [PuBr₆ octahedron, angles 86 to 94°]", "Br": "2 Pu at 2.98 Å (162° apart) and 2 Cs at 3.73 and 4.04 Å"}, "lowest_mixture_of_other_formulas": [{"formula": "Cs4Pu6Br19", "space_group": "I23", "share_of_atoms": 0.833, "formation_energy_eV_per_atom": -2.036, "structure_is_from": "Alexandria"}, {"formula": "Cs3PuBr6", "space_group": "P2_1/c", "share_of_atoms": 0.143, "formation_energy_eV_per_atom": -2.081, "structure_is_by_analogy": true}, {"formula": "Pu", "share_of_atoms": 0.024}], "energy_above_that_mixture_meV_per_atom": 2}, "structure": {"cell": {"a": 11.773}, "sites": [["Cs", "6b", 0, 0.5, 0.5], ["Pu", "8c", 0.25, 0.25, 0.25], ["Br", "24g", 0, 0.2326, 0.2845]], "relaxed_in": "r²SCAN+U (U = 1 eV on Pu)", "before_relaxation": {"source": "a calculated one from the Alexandria database", "space_group": "Im-3", "cell": {"a": 11.726}, "sites": [["Cs", "6b", 0, 0.5, 0.5], ["Pu", "8c", 0.25, 0.25, 0.25], ["Br", "24g", 0, 0.2336, 0.2788]]}}, "notes_on_the_results": {"notes": ["Through its 6 Br, Pu shares corners with 6 Pu (Pu–Br–Pu 162°). That count leaves out Cs.", "The lowest calculated mixture of competing phases rests on the fitted energy of Pu, with which that metal's compounds can be off by 1 eV for each of its atoms. Alloys and other metal-rich compounds of Pu are left out in r²SCAN+U, and one of them might lower the mixture.", "Occupations of the f shells' natural orbitals, out of 1 for each spin, with U = 1 eV on Pu: Pu, majority 1.00 × 3, 0.99 × 2, 0.75, 0.03 and minority 0.02 × 3, 0.01 × 3, 0.00. These 5f orbitals are found without spin–orbit coupling, which would mix them, so the real states are combinations of them.", "The electrons with a U may settle in several states, and this is the lowest that a search found in this cell. The orbitals with a U have less symmetry than the starting structure, and the atoms were free to follow.", "Spin–orbit coupling's change in the states at the Fermi level is so large that it may come from a sharp peak in the density of states, and is then unreliable.", "The crystal comes out as a metal with its U, which suits insulators: a U favours moments, and an order of charges or orbitals that would open a gap can be missed."]}, "run_times": {"relaxation_and_ground_state": ["The learned potential PET-OMat, first guess at the structure, which DFT may not use (19 atoms): 11 s on 4 vCPUs (AMD EPYC).", "r²SCAN+U single point, 7 runs (19 atoms, spin-polarised): from 73 s (2×2×2 k-mesh, light settings) to 6.7 min (3×3×3 k-mesh) on 4 vCPUs (Intel Xeon), summing to 28 min.", "r²SCAN+U single point, 7 runs (spin-polarised): from 36 s (19 atoms, 3×3×3 k-mesh, light settings) to 3.8 min (19 atoms, 3×3×3 k-mesh) on 16 vCPUs, summing to 12 min.", "r²SCAN+U single point (76 atoms, 8 k-points, spin-polarised, light settings): 30 min on 32 vCPUs (Intel Xeon).", "r²SCAN+U search for the lowest filling of the orbitals, 2 runs (19 atoms, spin-polarised, light settings): 81 s (4 k-points) and 18 min (2×2×2 k-mesh) on 4 vCPUs (Intel Xeon).", "r²SCAN+U relaxation, 5 runs (spin-polarised): from 6.7 min (19 atoms, 60 k-points, 2 steps) to 26 min (38 atoms, 54 k-points, 3 steps) on 16 vCPUs (Intel Xeon), summing to 75 min.", "r²SCAN+U single point, with its SCF unconverged (76 atoms, 8 k-points, spin-polarised, light settings): 7.9 min on 16 vCPUs (AMD EPYC).", "r²SCAN+U single point with band energies, 2 runs (19 atoms, 108 k-points, spin-polarised): 4.0 min (bands at 10 k-points) and 5.9 min (bands at 78 k-points) on 16 vCPUs (Intel Xeon).", "r²SCAN+U single point with density of states (19 atoms, 3×3×3 k-mesh, 6×6×6 k-mesh for the density of states, spin-polarised): 3.4 min on 16 vCPUs (Intel Xeon).", "r²SCAN+U+SOC single point with density of states (19 atoms, 3×3×3 k-mesh, 6×6×6 k-mesh for the density of states): 29 min on 32 vCPUs (Intel Xeon).", "Together these used 64 vCPU-hours."]}}